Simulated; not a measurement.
{"formula": "Sr2Ag2USe5", "space_group": "C2/m", "property": "refractive index and optical absorption", "method": {"name": "r²SCAN+rVV10 by independent particles, moved to HSE06's gap, without excitons, local fields, phonons or spin–orbit coupling", "program": "dft", "known_error": "We have no test on magnets, and in our tests on 54 other crystals with direct gaps over 1.2 eV, it missed the refractive index measured below the gap by 3% on average."}, "notes": ["Spin–orbit coupling, which is left out, splits a partly filled f shell, and may change the gap and this spectrum markedly.", "The onsets share the error of HSE06's gap. We have no test on such magnets, and in our tests on four magnetic dioxides of actinides HSE06 missed the measured gap by 0.3 eV on average.", "The remaining notes are on the crystal's structure and ground state.", "A partly filled 5f shell has several states in r²SCAN, and a calculation can end in one that is up to 0.1 eV per atom above the lowest, with another gap and another ranking of the magnetic orders.", "The ground state's moments on uranium are the spins alone, without the orbital moments that spin–orbit coupling brings. The real moments on uranium, and their order, may be quite different, or they may vanish.", "r²SCAN puts the filled 5f levels of uranium too high and the empty ones too low, so the real gap may be much wider than r²SCAN's.", "With spin–orbit coupling a gap in r²SCAN+rVV10 is usually too narrow, so it needn't be nearer the real one than the gap without.", "r²SCAN+rVV10 can choose the wrong magnetic order, or give one to a crystal that really has none."], "caution": "Some of these results are doubtful; see the notes after them.", "structure": {"cell": {"a": 14.037, "b": 4.216, "c": 10.279, "beta": 120.4}, "sites": [["Ag", "4i", 0.4145, 0, 0.6752], ["Sr", "4i", 0.1602, 0, 0.7281], ["U", "2a", 0, 0, 0], ["Se", "2d", 0, 0.5, 0.5], ["Se", "4i", 0.1826, 0, 0.2927], ["Se", "4i", 0.3851, 0, 0.062]], "relaxed_in": "r²SCAN+rVV10", "starting_structure": "a calculated one, made by putting other elements into a structure from the Materials Project or the Crystallography Open Database and relaxing it with the learned potential PET-OMat"}, "values": {"refractive_index_at_long_wavelengths": 2.54, "electronic_permittivity": 6.43, "refractive_index_at_589_nm": 2.95, "refractive_index_at_589_nm_by_polarisation": {"at 18° from c": 2.72, "at 49° from a": 2.85, "along b": 3.26}, "birefringence_at_long_wavelengths": 0.088, "birefringence_at_589_nm": 0.536, "abbe_number": null, "onset_of_direct_absorption_at_1_per_μm_eV": 2.09, "onset_above_band_gap_eV": 0.27, "onset_of_direct_absorption_at_10_per_μm_eV": 2.69, "direct_absorption_at_589_nm_per_μm": 1.8, "efficiency_of_an_ideal_solar_cell_0.5_μm_thick_by_direct_absorption_percent": 18.0}, "ground_state": {"method": "r²SCAN+rVV10", "program": "dft", "energy_above_hull_meV_per_atom": 8, "magnetic_order": "antiferromagnetic", "kind_of_order_is_decided_in_this_method": false}, "notes_on_the_results": {"notes": ["Every transition is moved up by 1.19 eV, which makes the least direct gap 2.01 eV, as in HSE06. The band gap in HSE06 is 1.82 eV, and without phonons nothing is absorbed between the two.", "The transition across r²SCAN+rVV10's least direct gap is forbidden or nearly so: its Kane energy 2|p|²/m is under 0.01 eV. The first transition at that point whose mean Kane energy is 1 eV or more lies 2.12 eV higher.", "Some polarisation reaches 1 per μm at 2.06 eV, and at 2.56 eV all of them do, a spread of 0.50 eV. The first polarisation lies along b and the last at 45° from a, 90° apart.", "Up to 9 eV, the mean ε₂, smoothed by 0.1 eV, has peaks of 7.8 at 5.7 eV and 7.9 at 7.9 eV.", "Light of 589 nm lies above the direct gap, so the index there is the real part of a complex one, which we haven't tested and which can change fast with the wavelength. The mean index rises by 0.1324 from 656 to 486 nm, for an Abbe number of 14.8, which doesn't count, since the crystal absorbs at or near those wavelengths.", "Sunlight (AM1.5G) offers 19.1 mA/cm² above the band gap of 1.82 eV, of which a film 500 nm thick on a mirror, with no reflection at its front, absorbs 13.0 by direct transitions. With only the radiative loss of a perfect absorber with that gap, a film's efficiency would be 18.0%. That is as uncertain as the absorption near the edge.", "The shift exceeds the gap that it corrects, so the strength of the absorption near the edge is uncertain. Where that absorption is strong, the index is uncertain too, even at long wavelengths. In a magnet one shift for all transitions is crude, and those within an ion's own shell, which colour many such crystals, are missing. With uranium, spin–orbit coupling could lower the edge by anything from almost nothing to about 1.2 eV, and no value from this spectrum is corrected for that. If p, d or f levels of uranium form a band edge, spin–orbit coupling mixes them, which can brighten a weak or forbidden transition, though not one that parity forbids, and can shrink the spread between polarisations. r²SCAN+rVV10 misplaces the f levels of uranium, so the transitions from or to them are unreliable.", "The remaining notes are on the crystal's structure and ground state.", "The magnetic order is undecided, since the lowest states are too close to rank with confidence.", "The gap depends on the order: in r²SCAN+rVV10 and on the same k-points, another state, with a net moment of 2.0 μB per formula unit, has a gap that is 0.06 eV narrower.", "The ground state's band edges weren't searched for again with spin–orbit coupling, so its gap with that may be too wide."]}, "run_times": {"this_property": ["HSE06 single point with band energies, 2 runs (20 atoms, 15 k-points, bands at 7 k-points, spin-polarised): 15 to 60 min each on 16 vCPUs (AMD EPYC).", "PBEsol+U single point, 2 runs (20 atoms, 12 k-points, spin-polarised): 69 s to 9.9 min each on 4 vCPUs (Intel Xeon).", "PBEsol+U search for the lowest filling of the orbitals (20 atoms, 12 k-points, spin-polarised, light settings): 4.3 min on 16 vCPUs (AMD EPYC).", "r²SCAN+rVV10 single point with independent-particle optics, 2 runs (20 atoms, 80 k-points, spin-polarised): 1.7 min (1 k-point for the optics, 75 empty bands) and 2.5 h (139 empty bands, k·p interpolation between the k-points) on 16 vCPUs.", "Together these used 62 vCPU-hours."]}}